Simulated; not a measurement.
{"formula": "Mn8Fe3N8", "space_group": "C2/m", "property": "altermagnetism and spin splitting", "method": {"name": "r²SCAN", "program": "dft", "known_error": "Its classing of a given order agreed with a second analysis for all 137 antiferromagnets in our tests, so it is as sure as the calculated order and structure."}, "notes": ["These values belong to the calculated collinear order, which may well not be the real one, and another order would have others.", "The remaining notes are on the crystal's structure and ground state.", "r²SCAN can give a metal moments that are too large, or that the real one lacks, and can choose the wrong order.", "r²SCAN's large moments on Mn made several metals' volumes over 5% too large in our tests.", "r²SCAN puts the magnetic metals Cr, Fe and Co too low in energy beside many of their compounds, so this crystal's energy above the hull may be too high."], "caution": "The crystal's structure or ground state is in some doubt; see the notes after the results.", "values": {"is_altermagnet": false, "largest_spin_moment_within_a_sphere_μB": 3.26}, "structure": {"cell": {"a": 14.856, "b": 4.047, "c": 6.673, "beta": 107.91}, "sites": [["Mn", "4i", 0.0892, 0, 0.4509], ["Mn", "4i", 0.1805, 0, 0.9253], ["Mn", "4i", 0.3609, 0, 0.807], ["Mn", "4i", 0.4541, 0, 0.2665], ["Fe", "2a", 0, 0, 0], ["Fe", "4i", 0.2674, 0, 0.3977], ["N", "4i", 0.0498, 0, 0.7229], ["N", "4i", 0.138, 0, 0.1993], ["N", "4i", 0.3209, 0, 0.0651], ["N", "4i", 0.4024, 0, 0.5488]], "relaxed_in": "r²SCAN", "starting_structure": "a calculated one from the Materials Project"}, "ground_state": {"method": "r²SCAN", "program": "dft", "energy_above_hull_meV_per_atom": 78, "magnetic_order": "antiferromagnetic"}, "notes_on_the_results": {"notes": ["In the calculated order, spins are parallel out to 2.66 Å, and opposed in all of the Fe2–Mn1 pairs at 2.78 Å and in none of the Fe2–Mn3 pairs at 2.83 Å. An element's sites are numbered as they come in the structure. The real crystal's pattern can be another.", "It isn't an altermagnet, since a translation takes one spin's atoms to the other's, which makes the two spins' bands the same at every k-point. None of the orders that were searched is one.", "The remaining notes are on the crystal's structure and ground state.", "Another structure of this formula, one from the Materials Project in space group C2/m too but with its atoms arranged differently, lies 18 meV per atom below the crystal."]}}